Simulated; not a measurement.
{"formula": "C10H15NO3", "space_group": "P2_1", "property": "relaxed structure and formation energy", "method": {"name": "r²SCAN+rVV10", "program": "dft", "known_error": "On molecular and organic crystals with hydrogen in our tests, none with a Hubbard U, it put 14 formation energies 0.1 eV per atom below their measured enthalpies, and made volumes 5% too small, on average. Its competing phases and elements may have used any of our builds. Put on one zero, their energies agreed within 0.13 meV per atom in nine of ten, but about one magnetic run in fifty ended in another state."}, "notes": ["The hull is built from a list of measured and predicted phases of these elements, in the same method. Most of those were relaxed by a learned potential and then loosely by DFT, which in a few left the potential's cell as it was.", "The formation energy leaves out zero-point energy, which matters with so much hydrogen.", "The cohesive energy is relative to free atoms, and not to free molecules.", "An organic compound can lie far above the hull and still keep, since its bonds change only over high barriers.", "The groups are judged by their atoms' distances, and leave out bonds to metals.", "A label such as C1 counts that element's sites, in the structure's order.", "The formation energy is relative to graphite, H₂ molecules, O₂ molecules and N₂ molecules.", "Our list of phases has no other structure of this formula, so none was compared.", "In a crystal of molecules, the gap in r²SCAN+rVV10 was typically 35 to 45% narrower than by G₀W₀ in our tests."], "structure": {"cell": {"a": 6.128, "b": 6.233, "c": 11.685, "beta": 99.11}, "sites": [["C", "2a", 0.0056, 0, 0.2183], ["C", "2a", 0.0383, 0.1605, 0.4017], ["C", "2a", 0.0513, 0.3347, 0.311], ["C", "2a", 0.0972, 0.8692, 0.1274], ["C", "2a", 0.1156, 0.9614, 0.3432], ["C", "2a", 0.3495, 0.8839, 0.1433], ["C", "2a", 0.369, 0.9577, 0.3548], ["C", "2a", 0.4587, 0.7175, 0.0737], ["C", "2a", 0.4768, 0.1303, 0.7227], ["C", "2a", 0.4842, 0.0315, 0.8416], ["H", "2a", 0.0029, 0.8313, 0.959], ["H", "2a", 0.0569, 0.8123, 0.3767], ["H", "2a", 0.0513, 0.701, 0.1391], ["H", "2a", 0.0841, 0.9489, 0.6926], ["H", "2a", 0.132, 0.6405, 0.5829], ["H", "2a", 0.144, 0.195, 0.4838], ["H", "2a", 0.1727, 0.4679, 0.7893], ["H", "2a", 0.209, 0.4194, 0.3268], ["H", "2a", 0.3298, 0.9498, 0.8495], ["H", "2a", 0.3482, 0.6699, -0.0046], ["H", "2a", 0.3945, 0.0485, 0.1244], ["H", "2a", 0.3851, 0.4097, 0.1495], ["H", "2a", 0.4333, 0.1211, 0.3501], ["H", "2a", 0.4415, 0.8897, 0.438], ["H", "2a", 0.391, 0.2844, 0.9513], ["O", "2a", -0.0009, 0.9436, 0.0166], ["O", "2a", 0.037, 0.2254, 0.2], ["O", "2a", 0.4124, 0.0432, 0.6291], ["N", "2a", 0.4376, 0.8307, 0.2632]], "relaxed_in": "r²SCAN+rVV10", "before_relaxation": {"source": "a measured one from the Crystallography Open Database", "space_group": "P2_1", "cell": {"a": 6.286, "b": 6.452, "c": 11.77, "beta": 98.63}, "sites": [["C", "2a", 0.0075, 0, 0.2168], ["C", "2a", 0.0354, 0.153, 0.3995], ["C", "2a", 0.0401, 0.3209, 0.3095], ["C", "2a", 0.0993, 0.8742, 0.1275], ["C", "2a", 0.1113, 0.9604, 0.3411], ["C", "2a", 0.3436, 0.8855, 0.1436], ["C", "2a", 0.3566, 0.9569, 0.3535], ["C", "2a", 0.4516, 0.7252, 0.0752], ["C", "2a", 0.4873, 0.1424, 0.7233], ["C", "2a", 0.4877, 0.048, 0.8416], ["H", "2a", 0.007, 0.8537, 0.969], ["H", "2a", 0.0556, 0.8333, 0.3714], ["H", "2a", 0.0574, 0.7291, 0.135], ["H", "2a", 0.0849, 0.9101, 0.6934], ["H", "2a", 0.1088, 0.6339, 0.5823], ["H", "2a", 0.132, 0.1858, 0.4694], ["H", "2a", 0.1473, 0.4724, 0.79], ["H", "2a", 0.1685, 0.4051, 0.3277], ["H", "2a", 0.3467, 0.9939, 0.8494], ["H", "2a", 0.353, 0.6784, 0.0088], ["H", "2a", 0.3895, 0.0254, 0.1258], ["H", "2a", 0.4079, 0.4366, 0.145], ["H", "2a", 0.4102, 0.0974, 0.35], ["H", "2a", 0.4153, 0.899, 0.4277], ["H", "2a", 0.4216, 0.2832, 0.9506], ["O", "2a", 0.0076, 0.9457, 0.0165], ["O", "2a", 0.0392, 0.2174, 0.2003], ["O", "2a", 0.4241, 0.06, 0.6312], ["N", "2a", 0.4268, 0.8337, 0.2627]]}}, "values": {"formation_energy_eV_per_atom": -0.302, "energy_above_hull_meV_per_atom": 148, "cohesive_energy_eV_per_atom": 4.63, "band_gap_eV": 5.07, "gap_is_direct": true, "least_direct_gap_eV": 5.07, "density_g_per_cm3": 1.49, "volume_Å3_per_atom": 7.6, "magnetic_order": "none", "covalent_groups_of_non_metals_per_formula_unit": {"C10H15NO3": 1}, "dimensions_of_bonding": 0, "is_polar": true, "nearest_neighbours_Å": {"H–O": 0.97, "C–H": 1.09, "C–O": 1.23, "C–N": 1.35}, "neighbours": {"C1 and C4": "1 H at 1.10 Å, 1 O at 1.42 to 1.44 Å and 2 C at 1.52 to 1.53 Å", "C2, C8 and C10": "2 H at 1.09 to 1.10 Å (107 to 109° apart) and 2 C at 1.51 to 1.54 Å (C–C–C 102 to 105°)", "C3": "2 H at 1.09 Å (110° apart), 1 O at 1.46 Å and 1 C at 1.53 Å (O–C–C 106°)", "C5": "1 H at 1.09 Å and 3 C (2 at 1.53 and 1 at 1.54 Å)", "C6": "1 H at 1.09 Å, 1 N at 1.46 Å and 2 C at 1.53 and 1.54 Å", "C7": "2 H at 1.09 and 1.10 Å (108° apart), 1 N at 1.45 Å and 1 C at 1.54 Å (N–C–C 111°)", "C9": "1 O at 1.23 Å, 1 N at 1.35 Å and 1 C at 1.51 Å", "H1": "1 O at 0.97 Å, facing 1 O at 1.95 Å (O–H···O 153°)", "H2, H3, H4, H5, H6, H7, H8, H9, H10, H11, H12, H13, H14 and H15": "1 C at 1.09 to 1.10 Å", "O1": "1 H at 0.97 Å and 1 C at 1.42 Å", "O2": "2 C at 1.44 and 1.46 Å (108° apart)", "O3": "1 C at 1.23 Å", "N": "3 C (1 at 1.35, 1 at 1.45 and 1 at 1.46 Å)"}, "lowest_mixture_of_other_formulas": [{"formula": "C", "share_of_atoms": 0.293}, {"formula": "CH4", "space_group": "I-43m", "share_of_atoms": 0.259, "formation_energy_eV_per_atom": -0.258, "structure_is_from": "the Materials Project"}, {"formula": "NH3·H2O", "space_group": "Pbca", "share_of_atoms": 0.241, "formation_energy_eV_per_atom": -0.675}, {"formula": "H2O", "space_group": "R-3", "share_of_atoms": 0.207, "formation_energy_eV_per_atom": -1.067, "structure_is_from": "the Materials Project"}], "energy_above_that_mixture_meV_per_atom": 148}, "measured": ["Measured at 298 K: a = 6.286 Å, b = 6.452 Å, c = 11.770 Å and β = 98.63° (Acta Crystallographica E, 2009; COD 2222550). The relaxed volume is 6.6% smaller. In the measured cell, the relaxed fractional coordinates put every atom but H within 0.13 Å of its measured place, and every H within 0.29 Å. A measured place of H is often rough, above all where it was found with X-rays, which hardly see H and put it too near the atom that it is bonded to."], "notes_on_the_results": {"notes": ["DFT reaches this structure both by itself and after a learned potential has taken the relaxation's first steps. No distortion of lower symmetry was looked for, except any that an order of spins or orbitals brings, so the crystal may be unstable against one.", "Its volume ends 7% smaller than in the measured structure from which it began. The calculation leaves out thermal and zero-point expansion.", "The strongest bonds, judged by their lengths, form separate C₁₀H₁₅O₃N groups, and the shortest contact between those is H–O at 1.95 Å. Between atoms other than H it is O–O at 2.85 Å.", "No moments survive from a start with parallel spins.", "The band gap is direct, at the zone-boundary point k = (0.5, 0, 0). Here k is in the reciprocal axes of the conventional cell."]}, "run_times": {"relaxation_and_ground_state": ["The learned potential PET-MAD, first guess at the structure, which DFT may not use (58 atoms): 31 s on 4 vCPUs (AMD EPYC).", "r²SCAN+rVV10 single point, 2 runs (58 atoms, 24 k-points, spin-polarised): 10 to 26 s each on 16 vCPUs (Intel Xeon).", "r²SCAN+rVV10 relaxation, 4 runs (58 atoms): from 12 s (18 k-points, 11 steps) to 24 s (18 k-points, 6 steps) on 16 vCPUs, summing to 66 s.", "r²SCAN+rVV10 single point with band energies, 3 runs (58 atoms, 24 k-points): from 9 s (bands at 29 k-points) to 47 s (bands at 74 k-points) on 16 vCPUs, summing to 70 s.", "Together these used 48 vCPU-minutes."]}}